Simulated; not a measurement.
{"molecule": "SnH2Cl", "what": "The cross section and rate for the ionisation of chlorodihydridotin by electrons, with its polarisability, in the gas", "formula": "H2ClSn", "about": "Each species is calculated as one molecule in vacuum, in its lowest form found. Molecules are chosen to fill series, and some have never been made.", "series": ["The ions of MH2Cl, in the gas", "The ions of SnClX2, in the gas", "The ions of SnH2X, in the gas", "The ions of SnHₙCl, in the gas", "The ions of SnH₃₋ₙClₙ, in the gas", "The ions of SnH2Clₙ, in the gas"], "method": {"structure": "The lowest form found of the neutral, a doublet, from starts that the learned potential OrbMol-v2 proposed. It was relaxed in ωB97X-D3(BJ), in PySCF.", "cross_section": "The binary-encounter-Bethe (BEB) model of Kim and Rudd (Phys. Rev. A 50, 3954), a formula with no fitted constant, on the binding and kinetic energies of Hartree–Fock orbitals from PySCF 2.15.1. Those are in def2-TZVP. The level with the largest share (94%) of the orbital that ωB97X-D3(BJ)'s ion lacks is moved to ωB97M-V's vertical ionisation energy, as is any that lies above that, and the others keep Hartree–Fock's energies, which are often too deep. The rates depend strongly on those levels, so they're rougher than the peak. It's the total over all the ions that a collision gives, but leaves out excitation followed by autoionisation. Orbitals of like energies are listed together. Atoms beyond Ne have that basis uncontracted, and SBKJC core potentials, after Huo and Kim (Chem. Phys. Lett. 319, 576). Ionisation from those cores is left out.", "on_G₀W₀'s_levels": "The same sum, on ωB97X-D3(BJ)'s orbitals in that basis, with their binding energies from PySCF's G₀W₀ (density-fitted, by analytic continuation), and with no level moved. Each estimates a band of the photoelectron spectrum, without spin–orbit coupling, though beyond about 20 eV a real band often breaks up into satellites. Levels that DFT puts deeper than 40 eV only keep DFT's energies, and are marked so. A level's make-up is Löwdin's, in the free atoms' orbitals. Each spin has levels of its own, which only roughly stand for the ion's multiplets.", "dipole_and_polarisability": "ωB97M-V without its VV10 term, in PySCF, with all electrons in x2c-TZVPPall and diffuse functions. The polarisability is the electronic part alone, from the dipole in small static fields."}, "checks_against_measurements": ["On 13 measured peak cross sections of main-group molecules (etchants, CO2 and halides of Si, Ga, Ge and Sn), BEB on Hartree–Fock's levels is off by a mean of 1.54 Å² (20.6%), and it misses the limits that were set beforehand (20% in values, 50% in their differences, and 85% of those with the right sign). Its mean signed error is -9.8%, and its largest is 3.71 Å². Its differences between related molecules are 38% off, and 10 of the 11 that are clearly not zero have the right sign. On those 13, BEB on G₀W₀'s levels is off by 22.7%, and misses the limits too. On 7 more (alcohols, oxides of nitrogen and C2H2), which are too few to judge, the two are off by 12.5% and 20.6%, or 16.1% and 19.5% with a rough value for SiMe4.", "The rates, and the cross sections away from the peak, aren't checked.", "On 240 measured photoelectron bands up to 20 eV, of 50 small closed-shell molecules with no metal (matched in order), G₀W₀ is off by a mean of 0.24 eV (1.6%) and at most 1.0 eV, which passes the limit of 3% that was set beforehand. On 58 measured first bands of closed shells, many with heavy atoms, G₀W₀ is off by a mean of 0.15 eV (1.3%) and at most 0.5 eV, which passes the limit of 3% that was set beforehand. Radicals' aren't checked.", "On 16 measured polarisabilities (of hydrides, halides, three metallocenes and OsO4), ωB97M-V is off by a mean of 0.31 Å³ (3.6%), which passes the limit of 6% that was set beforehand, as do its trends. It had no case like this one, so this counts as unchecked."], "vertical_ionisation_energy_eV": {"ωB97M-V": 8.76, "PBE0-D3(BJ)": 8.76, "r²SCAN-D4": 8.8, "B2GP-PLYP-D3(BJ)": 8.75, "CCSD(T)": 8.73}, "Hartree–Fock_orbitals_[binding_eV,kinetic_eV,electrons]": [[9.3, 12.7, 1, "moved to the ionisation energy"], [11.6, 18.9, 1], [11.9, 21.0, 1], [12.2, 21.8, 1], [12.6, 21.2, 1], [13.0, 19.2, 1], [13.1, 15.7, 1], [13.4, 19.3, 1], [13.5, 14.0, 1], [17.4, 10.5, 1], [18.6, 9.8, 1], [28.9, 14.0, 2]], "BEB_cross_section_Å²": {"10 eV": 0.183, "12 eV": 0.493, "15 eV": 1.74, "20 eV": 3.88, "30 eV": 6.46, "50 eV": 8.05, "70 eV": 8.07, "100 eV": 7.48, "200 eV": 5.52, "500 eV": 3.06, "1000 eV": 1.81}, "its_peak": {"eV": 60, "Å²": 8.15}, "BEB_rate_coefficient_for_Maxwellian_electrons_m³_per_s": {"kT = 2 eV": {"value": 3.2e-16, "with_the_methods'_highest_and_lowest_ionisation_energies": [3.1e-16, 3.2e-16]}, "kT = 3 eV": {"value": 2.3e-15, "with_the_methods'_highest_and_lowest_ionisation_energies": [2.3e-15, 2.4e-15]}, "kT = 5 eV": {"value": 1.4e-14, "with_the_methods'_highest_and_lowest_ionisation_energies": [1.4e-14, 1.4e-14]}, "kT = 10 eV": {"value": 6.6e-14, "with_the_methods'_highest_and_lowest_ionisation_energies": [6.6e-14, 6.6e-14]}}, "on_G₀W₀'s_levels": {"G₀W₀_levels_[binding_eV,kinetic_eV,electrons,make-up]": [[9.0, 13.2, 1, "54% Sn 5p"], [11.3, 21.0, 2, "72% Cl 3p, 22% H 1s"], [11.7, 21.7, 1, "94% Cl 3p"], [11.9, 21.1, 1, "89% Cl 3p"], [12.5, 19.4, 1, "66% Cl 3p"], [12.6, 14.5, 1, "36% H 1s, 31% Sn 5p"], [12.8, 19.5, 1, "67% Cl 3p"], [12.9, 13.8, 1, "45% H 1s, 32% Sn 5p"], [16.5, 10.3, 1, "48% Sn 5s, 30% H 1s"], [17.2, 9.9, 1, "53% Sn 5s, 29% H 1s"], [24.6, 14.0, 2, "87% Cl 3s"]], "BEB_cross_section_Å²": {"10 eV": 0.142, "12 eV": 0.518, "15 eV": 2.0, "20 eV": 4.33, "30 eV": 7.08, "50 eV": 8.71, "70 eV": 8.68, "100 eV": 8.01, "200 eV": 5.87, "500 eV": 3.24, "1000 eV": 1.91}, "its_peak": {"eV": 58, "Å²": 8.79}, "BEB_rate_coefficient_for_Maxwellian_electrons_m³_per_s": {"kT = 2 eV": 3.4e-16, "kT = 3 eV": 2.6e-15, "kT = 5 eV": 1.5e-14, "kT = 10 eV": 7.3e-14}, "agreement": "Its first level, at 8.96 eV, is 2% above ωB97M-V's vertical ionisation energy. Its peak is 8% above that on Hartree–Fock's levels, and its rate at kT = 3 eV is 10% above theirs."}, "in_ωB97M-V": {"dipole_moment_D": 2.45, "mean_polarisability_Å³": 8.64}, "atoms_in_ωB97X-D3(BJ)_Å": "Sn 0.000 0.000 0.000; H 1.266 -0.958 -0.648; H 0.466 1.640 0.184; Cl -0.302 -0.785 2.175", "run_times": ["ωB97X-D3(BJ) relaxations of a neutral species, with its vibrations, and its single points in four functionals and with spin–orbit coupling, and its ions at that structure, its Hartree–Fock orbitals and its dipole in small fields, in PySCF (4 atoms): 135 s on 4 vCPUs (AMD EPYC).", "ωB97X-D3(BJ) single points of a neutral and its cation, with the neutral's Hartree–Fock orbitals and G0W0 levels, in PySCF (4 atoms): 39 s on 4 vCPUs (Intel Xeon)."]}